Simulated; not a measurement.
{"formula": "MnGeO3", "space_group": "C2/c", "property": "lattice thermal conductivity", "of": {"temperature_K": 600}, "method": {"name": "the phonons' Boltzmann equation with three-phonon, four-phonon and isotope scattering but none by spins, and wave-like tunnelling between branches, on forces from r²SCAN+U", "program": "The DFT code, phono3py 4.13 and FourPhonon 1.3, with our own scripts for the force constants", "known_error": "In our test of r²SCAN near 300 K on 7 crystals with such strongly damped phonons, it was typically a factor of 1.4 from the measured value, and mostly too low. None of those was a metal or a magnet, or held hydrogen."}, "notes": ["The crystal is taken as perfectly ordered, and any mixing of its elements on one kind of site, as in a solid solution, would usually lower the conductivity, and greatly if their masses differ widely.", "The conductivity is a mean over directions, for the perfect lattice as it is at 0 K, whether or not that survives to this temperature.", "The force constants were fitted to the forces in 70 randomly displaced supercells, with Born charges found by perturbation theory with PBEsol+U, on the crystal as relaxed in that, with a U of 3.9 eV on Mn.", "The forces are those of the antiferromagnetic state that was calculated, at 0 K. Heat that the spins carry is left out, and so is their scattering of phonons. That scattering would lower the lattice's part, above all where the spins are disordered. In our test at 300 K, MnF₂, MnO and MnTe, and NiO and Fe₂O₃ with a U, came out at 0.7 to 1.4 times their measured conductivities, but Cr₂O₃ at 3.4 times.", "The strongest bonds set the cubic forces' share, which says little of a loosely held atom.", "The carriers' medians are weighted by the heat that each mode carries, and that of the free path needn't be the product of the other two. These medians follow whichever modes still carry the heat, so more scattering can raise them.", "Branches are counted from the lowest at each wavevector.", "The phonons' mesh has 350 wavevectors, and a listed mode's share of the heat is that of all its equivalent wavevectors together. The modes nearest Γ also stand for the longer waves that the mesh misses, so their shares, and those of the lowest frequencies, depend on the mesh.", "Tunnelling between branches is in the conductivity, and is left out of the shares of the heat and of the medians.", "An element's sites are numbered in the order in which the structure lists them.", "The heat capacity and the diffusivity too are the vibrations' alone.", "Wavevectors q are in the reciprocal axes of the conventional cell.", "The remaining notes are on the crystal's structure and ground state.", "In our tests on oxides of divalent Mn or Ni, the gap in r²SCAN with a U was mostly too narrow, by up to 1.8 eV.", "r²SCAN+U can choose the wrong magnetic order, or give one to a crystal that really has none."], "caution": "Some of these results are doubtful; see the notes after them.", "structure": {"cell": {"a": 9.942, "b": 9.283, "c": 5.272, "beta": 101.61}, "sites": [["Mn", "4e", 0, 0.0955, 0.25], ["Mn", "4e", 0, 0.7239, 0.25], ["Ge", "8f", 0.2018, 0.4082, 0.2823], ["O", "8f", 0.1194, 0.0918, 0.6421], ["O", "8f", 0.1198, 0.2617, 0.1233], ["O", "8f", 0.1434, 0.4376, 0.5807]], "relaxed_in": "r²SCAN+U (U = 1.7 eV on Mn)", "starting_structure": "a calculated one from the Materials Project"}, "values": {"conductivity_W_per_m_K": 2.9, "conductivity_by_axis_W_per_m_K": {"a": 2.7, "b": 2.4, "c": 3.5}, "principal_conductivities_W_per_m_K": [2.4, 2.4, 4.0], "isotopically_pure_conductivity_W_per_m_K": 3.0, "conductivity_in_100_nm_grains_W_per_m_K": 2.4, "conductivity_by_axis_within_one_100_nm_grain_W_per_m_K": {"a": 2.3, "b": 1.9, "c": 2.9}, "frequency_below_which_heat_is_carried_in_100_nm_grains_cm-1": {"50%": 75, "90%": 235}, "percent_of_heat_by_the_lowest_three_branches_in_100_nm_grains": 66, "lattice_thermal_diffusivity_mm2_per_s": 0.92, "isochoric_heat_capacity_MJ_per_m3_K": 3.19, "heat_carriers": {"median_free_path_nm": 15, "median_speed_km_per_s": 3.0, "median_lifetime_ps": 4.4, "percent_of_heat_capacity_that_carries_half_the_heat": 0.59}, "frequency_below_which_heat_is_carried_cm-1": {"50%": 64, "90%": 204}, "percent_of_heat_by_frequency_cm-1": {"0 to 50": 35, "50 to 100": 39, "100 to 150": 9, "150 to 200": 6, "200 to 250": 3, "250 to 300": 2, "over 300": 5}, "percent_of_heat_by_branch": {"1": 21, "2": 30, "3": 22, "4": 4, "5": 2, "6": 1, "7 to 60": 20}, "modes_that_carry_the_most_heat": [{"branch": 2, "at": "q = (0, 1/5, 0)", "equivalent_wavevectors": 2, "frequency_cm-1": 26, "speed_km_per_s": 3.6, "lifetime_ps": 49, "percent_of_heat": 4.6}, {"branch": 3, "at": "q = (1/5, 0, 0)", "equivalent_wavevectors": 2, "frequency_cm-1": 45, "speed_km_per_s": 6.4, "lifetime_ps": 15, "percent_of_heat": 4.2}, {"branch": 3, "at": "q = (0, 0, 1/7)", "equivalent_wavevectors": 2, "frequency_cm-1": 62, "speed_km_per_s": 6.7, "lifetime_ps": 8.8, "percent_of_heat": 3.7}, {"branch": 3, "at": "q = (0, 1/5, 1/7)", "equivalent_wavevectors": 4, "frequency_cm-1": 75, "speed_km_per_s": 6.0, "lifetime_ps": 5.7, "percent_of_heat": 3.0}, {"branch": 2, "at": "q = (0, 0, 1/7)", "equivalent_wavevectors": 2, "frequency_cm-1": 32, "speed_km_per_s": 3.5, "lifetime_ps": 23, "percent_of_heat": 2.6}, {"branch": 3, "at": "q = (0, 1/5, 0)", "equivalent_wavevectors": 2, "frequency_cm-1": 40, "speed_km_per_s": 5.4, "lifetime_ps": 11, "percent_of_heat": 2.3}, {"branch": 1, "at": "q = (1/5, 1/5, 0)", "equivalent_wavevectors": 4, "frequency_cm-1": 29, "speed_km_per_s": 2.9, "lifetime_ps": 22, "percent_of_heat": 2.3}, {"branch": 2, "at": "q = (0, 1/5, 1/7)", "equivalent_wavevectors": 4, "frequency_cm-1": 37, "speed_km_per_s": 3.2, "lifetime_ps": 14, "percent_of_heat": 2.0}], "heat_capacity_weighted_anharmonic_linewidth_percent_of_frequency": 4.5, "cubic_forces_at_classical_thermal_displacements_percent_of_harmonic": 22, "four_phonon_percent_of_heat_carrying_phonons_scattering": 12, "tunnelling_percent_of_conductivity": 22}, "ground_state": {"method": "r²SCAN+U", "program": "dft", "energy_above_hull_meV_per_atom": 0, "magnetic_order": "antiferromagnetic"}, "notes_on_the_results": {"notes": ["The direction of the lowest principal value lies along b.", "The conductivity would be 11% higher without four-phonon scattering, and unchanged in the relaxation-time approximation.", "Our own correction for the longest sound waves, which phono3py's mesh samples poorly, gives 13% of the conductivity.", "The grains' walls are taken to scatter every phonon. The conductivity in grains includes 0.65 W/(m K) of tunnelling, which was calculated again with the walls' scattering added to the modes' widths. The values by axis within one grain include tunnelling.", "Tunnelling isn't calculated again for the mean values without four-phonon scattering and with one isotope of each element, but is held at 0.65 W/(m K).", "By the fitted force constants, the lowest optical mode at Γ is 87 cm⁻¹, with 48% of its kinetic energy on Ge, 36% on Mn (21% on Mn2 and 15% on Mn1) and 16% on O; and the lowest mode of the waves that double the cell, at q = (1/2, 1/2, 0), is 62 cm⁻¹, with 44% of its kinetic energy on Ge, 36% on Mn (18% on Mn2 and 18% on Mn1) and 21% on O. A mode can be low because its atoms are heavy, so these shares needn't show which atom is held most loosely.", "At 600 K its phonons are strongly damped. Heat then also shifts their frequencies, which is left out, and can change the value by a third or more.", "A separate calculation of its harmonic spectrum, by frozen waves, found no imaginary mode at its own wavevectors."]}, "run_times": {"this_property": ["Drawing of randomly displaced supercells: 2 s on 4 vCPUs (AMD EPYC).", "r²SCAN+U single point, 74 runs (spin-polarised): from 18 s (60 atoms, 2×2×2 k-mesh) to 87 s (100 atoms, 12 k-points) on 16 vCPUs (AMD EPYC), summing to 57 min.", "PBEsol+U single point (20 atoms, 40 k-points, spin-polarised): 26 s on 4 vCPUs (AMD EPYC).", "PBEsol+U single point (20 atoms, 144 k-points, spin-polarised): 18 s on 16 vCPUs (AMD EPYC).", "PBEsol+U relaxation (20 atoms, 40 k-points, spin-polarised, 5 steps): 15 s on 16 vCPUs (AMD EPYC).", "PBEsol+U single point with band energies, 3 runs (20 atoms, 144 k-points, spin-polarised): from 16 s (bands at 20 k-points) to 37 s (bands at 97 k-points) on 16 vCPUs (AMD EPYC), summing to 74 s.", "PBEsol+U DFPT permittivity and Born charges with their ground state (20 atoms, 75 k-points, 144-point k-mesh for the field's response in a reduced basis, spin-polarised): 5.9 min on 16 vCPUs (AMD EPYC).", "phono3py and FourPhonon, phonon Boltzmann transport with three-phonon scattering and randomly sampled four-phonon processes, after a fit of force constants to given forces (20 atoms, 350 three-phonon q-points): 5.1 min on 16 vCPUs (AMD EPYC).", "Together these used 19 vCPU-hours."]}}